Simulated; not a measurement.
{"subject": "Diffusion of one Ta adatom on diamond(111), with one H on each top C atom", "series": ["Adatoms on diamond(111), with one H on each top C atom, in which the adatom changes"], "substrate": "The cell has C₉₆H₃₂ and one adatom, in 10.06 × 10.06 Å at 120°, and is 22.3 Å high. The slab was cut from the bulk crystal, with 3 bilayers and an H-capped back. The lowest bilayer and its H are held. Its lattice constants are r²SCAN+rVV10's. The clean slab was relaxed in each semilocal method, also from one random shake, which found nothing lower by over 0.02 eV.", "method": {"r²SCAN+rVV10": "Plane-wave PAW in the DFT code, with a cutoff of 510 eV (the middle of a smooth one), 2 × 2 k-points centred on Γ, Gaussian smearing of 0.01 eV extrapolated to zero, and a dipole correction. Spin is collinear, with a free moment. Each site and saddle is converged to 0.03 eV/Å on DFT's own forces, and each saddle's DFT curvature along its path is negative or nearly zero, unless a doubt says otherwise. Forces had an SCF tolerance of 1e-6 eV an atom, which is looser than the default. Each energy had the default, and the program's search for lower electronic states.", "rev-vdW-DF2": "Converged in the same way in the same cell, with a cutoff of 510 eV. r²SCAN+rVV10's points didn't give its barriers, so it had a search of its own, from those paths.", "PBEsol": "Converged in the same way in the same cell, with a cutoff of 510 eV. Its points began at r²SCAN+rVV10's, and it had no search of its own for other sites or paths.", "HSE06+D3(BJ)": "Single points on r²SCAN+rVV10's structures, at 510 eV, with the search for lower electronic states. D3 has its published weights, under which its coefficients can jump along a path, so the barriers are HSE06's without it. Only each route's highest saddle was repeated.", "search": "The learned potential PET-MAD-S v1.6.0, corrected to this case's 31 r²SCAN+rVV10 points, proposed the structures. From 6 unlike places it found 1 site and traced 1 path between sites. Exchange with the surface's atoms isn't covered. Every energy here is DFT's, but which sites a saddle joins, and the stability of each point in other directions, rest on that corrected potential. Two uncorrected potentials also relaxed starts on and between the surface's caps. DFT tried 4 proposals of theirs, which gave no site under the lowest until then. Routes that stop at a minimum beneath the surface weren't sought.", "left_out": "The energies have no zero-point or thermal part, and no spin–orbit coupling. The cell is neutral, and the surface has no defects but those named."}, "known_errors": ["Against 87 measured barriers on flat faces, mostly of metals, r²SCAN+rVV10's median error is 26% (0.08 eV), more often too high than too low, which misses our mark of 20%. Between cases that share an adatom or a substrate and differ by over 0.1 eV, it has the right order in 169 of 186 pairs, with a mean error of 47% of the mean difference. The measurements have errors too, and those of different laboratories sometimes differ severalfold. Only 9 of them aren't on metals (Ge(001), Si(001), TiO2(110), graphene), and there the median error is 31% (0.09 eV), or 26% in PBEsol.", "Against 26 measured adsorption energies of metal atoms, nearly all on metals, r²SCAN+rVV10's median error is 26% (0.53 eV; always guessing the measured median gives 15%), and it binds too strongly in 21. That misses our mark of 10%.", "A harder search from other starts, begun on another potential, was made for 19 random cases of this sort (4 slower ones, on the less symmetric faces above all, had not ended, and may do worse). It changed 1 of 18 barriers by over 0.03 eV (+0.12 eV), and 3 more had a value in only one of the searches. Rearranged structures are only met by chance, and it met one over 0.1 eV below the usual search's lowest in 4 of those cases. In one its lowest site was 0.1 eV (3%) lower.", "Thicker or wider slabs of this sort weren't tried with an adatom."], "meanings": "An adsorption energy is from the clean slab and the free atom, and is negative where the atom binds. A barrier for hopping is the highest saddle on the lowest route that was found from the adatom's lowest site to a copy of it, less that site's energy. A structure counts as rearranged, and not as a site, if an atom of the slab has left its place, or if the adatom lies over 2 Å below where it would touch the slab from above (by covalent radii). Hydrogen isn't counted in that height, and at a site the hydrogens may have turned, and one may have left its atom, by up to 4.2 Å.", "doubts": ["Some of these results are doubtful; see the notes after them."], "energies_eV": {"barrier for hopping, in the easiest direction": {"r²SCAN+rVV10": 0.037, "rev-vdW-DF2": 0.027, "PBEsol": 0.039, "HSE06": 0.03}, "adsorption energy at the search's lowest site, which is only metastable": {"r²SCAN+rVV10": -0.319, "rev-vdW-DF2": -0.269, "PBEsol": -0.243, "HSE06+D3(BJ)": -0.494}, "adsorption energy in a structure with a surface bond to H opened": {"r²SCAN+rVV10": -1.693, "rev-vdW-DF2": -1.461, "PBEsol": -1.808}}, "agreement_between_methods": ["The barrier for hopping spans 0.012 eV among these 4 methods, or 36% of their mean size.", "The adsorption energy spans 0.251 eV among these 4 methods, or 76% of their mean size.", "The adsorption energy in a structure with a surface bond to H opened spans 0.347 eV among these 3 methods, or 21% of their mean size.", "They agree on the sign of each energy that more than one of them gives."], "rates_per_second": {"about": "At 25, 100, 250 and 400 °C, for crossing one copy of that saddle from the site that its barrier counts from, by transition-state theory with no tunnelling or recrossing. The prefactors haven't been checked against measurements, and an error of 0.1 eV in a barrier changes a rate 49-fold at 25 °C and 5.6-fold at 400 °C.", "hopping, in the easiest direction": {"prefactor": "6.2e12, 7.8e12, 1.1e13, 1.4e13 (assumed to be kT/h, so these rates may be tenfold off or more)", "note": "The barrier is under 3 kT from 25 °C in r²SCAN+rVV10, rev-vdW-DF2, PBEsol and HSE06. The motion is then no longer by separate hops, and the rate is only a scale.", "r²SCAN+rVV10": "1.5e12, 2.5e12, 4.8e12, 7.4e12", "rev-vdW-DF2": "2.2e12, 3.4e12, 6.0e12, 8.8e12", "PBEsol": "1.4e12, 2.3e12, 4.6e12, 7.2e12", "HSE06": "1.9e12, 3.1e12, 5.6e12, 8.4e12", "fastest_over_slowest": "1.6, 1.5, 1.3, 1.2"}}, "routes_in_r²SCAN+rVV10": {"barrier for hopping, in the easiest direction": "Routes of this height span the whole plane. On the corrected potential one of them has 1 move, of 2.5 Å, and advances by (1.3, 2.2) Å."}, "sites_and_saddles_in_r²SCAN+rVV10": {"lowest site": {"nearest_neighbours_A": "1 H at 2.40, 1 H at 3.39, 1 H at 3.40, 1 H at 3.47, 1 H at 3.48, 1 C at 3.52", "height_over_the_clean_slab's_outermost_atom_A": 2.4, "most_displaced_atom_of_the_slab": "C, by 0.02 Å", "adatom's_Bader_charge_e": 0.04, "adatom's_Hirshfeld_moment_muB": 2.89, "cell's_moment_muB": 3.0, "highest_filled_and_lowest_empty_level_at_the_sampled_k_points_from_the_vacuum_eV": {"r²SCAN+rVV10": [-4.31, -3.36], "HSE06+D3(BJ)": [-4.58, -2.74]}, "atoms_around_the_adatom_A": "Ta 0.00 0.00 0.00; H -0.10 0.07 -2.40; H 1.16 -2.11 -2.40; H 2.41 0.07 -2.40; H -1.35 -2.11 -2.40; H 1.16 2.24 -2.40; C -0.10 0.07 -3.52; H -2.61 0.07 -2.40; H -1.35 2.24 -2.39"}, "saddle of the hop": {"energy_over_the_lowest_site_eV": 0.037, "nearest_neighbours_A": "2 H at 2.70, 1 H at 3.19, 1 H at 3.28, 1 C at 3.72, 1 C at 3.73", "height_over_the_clean_slab's_outermost_atom_A": 2.39, "most_displaced_atom_of_the_slab": "C, by 0.01 Å", "adatom's_Bader_charge_e": 0.05, "adatom's_Hirshfeld_moment_muB": 2.89, "cell's_moment_muB": 3.0, "highest_filled_and_lowest_empty_level_at_the_sampled_k_points_from_the_vacuum_eV": {"r²SCAN+rVV10": [-4.33, -3.46], "HSE06+D3(BJ)": [-4.61, -2.79]}, "adatom's_rough_share_of_the_motion_along_the_path": 1.0, "atoms_around_the_adatom_A": "Ta 0.00 0.00 0.00; H 0.57 1.12 -2.39; H -0.69 -1.06 -2.39; H 1.83 -1.06 -2.39; H -1.94 1.12 -2.39; C 0.57 1.12 -3.51; C -0.69 -1.06 -3.51; C 0.57 -0.33 -3.99; H 3.08 1.12 -2.39; H 0.57 -3.23 -2.39; C 1.83 -1.06 -3.50; H -0.69 3.29 -2.39; H -3.20 -1.06 -2.39; C -1.95 1.12 -3.50"}, "structure with a surface bond to H opened": {"found": "Apart from the search, by a relaxation that began with the atom inside such a bond. Here one C–H bond has gone from 1.10 to 3.48 Å, with that H 1.79 Å from the adatom. Any other method relaxed this structure.", "nearest_neighbours_A": "1 H at 1.79, 1 H at 2.17, 1 C at 2.19", "height_over_the_clean_slab's_outermost_atom_A": 0.98, "most_displaced_atom_of_the_slab": "H, by 2.42 Å, with its neighbours 1 Ta at 1.79 Å", "adatom's_Hirshfeld_moment_muB": 2.48, "atoms_around_the_adatom_A": "Ta 0.00 0.00 0.00; H 0.89 -0.65 1.41; H -1.90 -0.38 -0.96; C 0.68 -0.36 -2.05; H -0.58 1.89 -0.96; C -0.57 0.36 -2.59; H -0.58 -2.55 -0.98; C -1.83 -0.37 -2.10; C -0.57 1.82 -2.09; H 1.95 1.83 -0.98; C 0.68 -1.81 -2.56; C 1.94 0.36 -2.56; H 1.94 -2.53 -0.97; C -0.57 -2.54 -2.09; H 3.20 -0.36 -0.97; C 1.95 1.82 -2.08; C -1.83 -1.82 -2.57; C 0.69 2.55 -2.57; H -3.09 1.82 -0.97; C 1.94 -2.54 -2.08; C 3.20 -0.36 -2.08; C -3.09 0.37 -2.57; C -1.83 2.55 -2.57; H -3.09 -2.54 -0.98; C -3.09 1.82 -2.08; H 0.69 4.00 -0.98; C -0.58 0.37 -4.13"}}, "in_the_other_searches": {"rev-vdW-DF2": {"lowest site": {"nearest_neighbours_A": "1 H at 2.47, 1 H at 3.48, 1 H at 3.49, 1 H at 3.51, 1 H at 3.53, 1 H at 3.55, 1 H at 3.57, 1 C at 3.60", "size_of_the_adatom's_moment_muB": 2.9}, "saddle of the easiest hop": {"nearest_neighbours_A": "2 H at 2.94, 1 H at 3.26, 1 H at 3.61, 2 C at 3.98", "size_of_the_adatom's_moment_muB": 2.92}}}, "clean_surface": {"band_edges_on_a_Γ_centred_3x3_mesh_from_the_vacuum_eV": {"r²SCAN+rVV10": [-3.81, -0.71], "HSE06+D3(BJ)": [-4.24, -0.72]}, "the_same_at_the_k_points_of_the_adatom's_runs,_which_can_miss_the_edges": {"r²SCAN+rVV10": [-3.81, -0.7], "HSE06+D3(BJ)": [-4.24, -0.72]}}, "free_atom": {"moment_muB": {"r²SCAN+rVV10": 3.0, "rev-vdW-DF2": 3.0, "PBEsol": 3.0, "HSE06+D3(BJ)": 3.0}}, "notes_on_the_results": {"doubts": ["The search's lowest site opens no bond of the surface's caps. A separate start, with the atom inside one of the surface's bonds to H, ended with one C–H bond open, 1.37 eV lower in r²SCAN+rVV10. So any barriers are those of a metastable adatom, and the barrier to that reaction wasn't calculated."]}, "run_times": ["r²SCAN+rVV10 relaxation of a clean slab (128 atoms): 45 s on 16 vCPUs (AMD EPYC).", "search for sites and paths on the learned potential PET-MAD-S v1.6.0 (129 atoms): 72 s on 16 vCPUs (AMD EPYC).", "r²SCAN+rVV10 single points that steer the search in the DFT code, 10 runs (129 atoms): 141 to 767 s each on 16 vCPUs (AMD EPYC 9755, Intel Xeon, Intel Xeon 6975P-C, Intel Xeon Platinum 8488C).", "search for sites and paths on the learned potential PET-MAD-S v1.6.0, corrected to the DFT points so far, 9 runs (129 atoms): 122 to 335 s each on 16 vCPUs (AMD EPYC, Intel Xeon).", "r²SCAN+rVV10 points that settle a minimum, and its search for lower states, in the DFT code, 4 runs (129 atoms): 1,208 to 2,997 s each on 16 vCPUs (AMD EPYC, Intel Xeon).", "r²SCAN+rVV10 points that settle a saddle, and its search for lower states, in the DFT code, 2 runs (129 atoms): 3,110 to 4,119 s each on 16 vCPUs (Intel Xeon).", "search for sites between the caps, on the learned potential PET-MAD-S v1.6.0 (129 atoms): 99 s on 16 vCPUs (AMD EPYC).", "search for sites between the caps, on the learned potential PET-OMat-S v1.0.0 (129 atoms): 100 s on 16 vCPUs (Intel Xeon).", "r²SCAN+rVV10 single point of a clean slab, with the search for lower states, in the DFT code (128 atoms): 45 s on 16 vCPUs (AMD EPYC).", "r²SCAN+rVV10 states of a free atom in the DFT code (1 atoms): 64 s on 8 vCPUs (AMD EPYC).", "r²SCAN+rVV10 single point of a clean slab, for its band edges, in the DFT code (128 atoms): 9 s on one H200.", "r²SCAN+rVV10 points that settle a minimum, and its search for lower states, in the DFT code (129 atoms): 112 s on one H100.", "rev-vdW-DF2 relaxation of a clean slab, 2 runs (128 atoms): 20 to 63 s each on 16 vCPUs (AMD EPYC).", "rev-vdW-DF2 points that settle a minimum, and its search for lower states, in the DFT code (129 atoms): 40 s on one H100.", "PBEsol relaxation of a clean slab, 2 runs (128 atoms): 10 to 36 s each on 16 vCPUs (AMD EPYC).", "PBEsol points that settle a minimum, and its search for lower states, in the DFT code (129 atoms): 38 s on one H100.", "r²SCAN+rVV10 single points for the adatom's vibrations in the DFT code, 2 runs (129 atoms): 1,001 to 1,532 s each on 16 vCPUs (AMD EPYC 9755, Intel Xeon).", "rev-vdW-DF2 single point of a clean slab, with the search for lower states, in the DFT code (128 atoms): 54 s on 16 vCPUs (AMD EPYC).", "rev-vdW-DF2 states of a free atom in the DFT code (1 atoms): 44 s on 8 vCPUs (AMD EPYC).", "rev-vdW-DF2 points that settle a minimum, and its search for lower states, in the DFT code, 4 runs (129 atoms): 198 to 980 s each on 16 vCPUs (AMD EPYC, Intel Xeon).", "rev-vdW-DF2 points that settle a saddle, and its search for lower states, in the DFT code, 3 runs (129 atoms): 788 to 6,451 s each on 16 vCPUs (AMD EPYC, Intel Xeon).", "rev-vdW-DF2 single points that steer the search in the DFT code, 2 runs (129 atoms): 218 to 329 s each on 16 vCPUs (AMD EPYC, Intel Xeon).", "PBEsol single point of a clean slab, with the search for lower states, in the DFT code (128 atoms): 37 s on 16 vCPUs (AMD EPYC).", "PBEsol states of a free atom in the DFT code (1 atoms): 22 s on 8 vCPUs (AMD EPYC).", "PBEsol points that settle a minimum, and its search for lower states, in the DFT code (129 atoms): 474 s on 16 vCPUs (Intel Xeon).", "PBEsol points that settle a saddle, and its search for lower states, in the DFT code (129 atoms): 1,058 s on 16 vCPUs (Intel Xeon).", "HSE06+D3(BJ) single point of a clean slab, with the search for lower states, in the DFT code (128 atoms): 29 s on one H200.", "HSE06+D3(BJ) states of a free atom in the DFT code (1 atoms): 63 s on 8 vCPUs (AMD EPYC).", "HSE06+D3(BJ) single point of a clean slab, for its band edges, in the DFT code (128 atoms): 12 s on one H200.", "HSE06+D3(BJ) single points, with the search for lower states, in the DFT code (129 atoms): 2,668 s on 32 vCPUs (AMD EPYC)."]}